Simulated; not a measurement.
{"formula": "Ba2Pd4AgSn3", "space_group": "P-4m2", "property": "Mössbauer parameters", "of": {"nucleus": "119Sn"}, "method": {"name": "r²SCAN", "program": "dft", "known_error": "In our tests its isomer shifts missed 27 measured ones by 0.12 mm/s on average, and its splittings were typically a quarter off, and too large for tin(II)."}, "notes": ["The parameters are for atoms at rest. Velocities are for the γ ray of 23.87 keV. The splitting has the sign of eQVzz, for the excited level's tabulated quadrupole moment Q of −132 mb (Stone, IAEA, INDC(NDS)-0833, 2021). A site's number counts its element's sites in the structure's order.", "The isomer shift is against CaSnO₃ or SnO₂, from the density at the nucleus by a straight line that is fitted to the measured shifts of 27 sites. How well it ranks similar crystals hasn't been tested.", "Spin–orbit coupling is left out, which can move the gradients at and beside Sn. In our tests it moved some heavy elements' by next to nothing, and Bi's in Bi₂Se₃ by over half."], "structure": {"cell": {"a": 4.751, "c": 10.707}, "sites": [["Ba", "2g", 0, 0.5, 0.2519], ["Pd", "1a", 0, 0, 0], ["Pd", "1b", 0.5, 0.5, 0], ["Pd", "2g", 0, 0.5, 0.6313], ["Ag", "1c", 0.5, 0.5, 0.5], ["Sn", "1d", 0, 0, 0.5], ["Sn", "2g", 0, 0.5, 0.8836]], "relaxed_in": "r²SCAN", "starting_structure": "a calculated one from the Alexandria database"}, "values": {"sites": {"Sn1": {"isomer_shift_mm_per_s": 2.04, "quadrupole_splitting_mm_per_s": 0.81, "Vzz_1e21_V_per_m2": -9.76, "asymmetry": 0, "Vzz_axis": "along c"}, "Sn2": {"isomer_shift_mm_per_s": 1.88, "quadrupole_splitting_mm_per_s": 0.19, "Vzz_1e21_V_per_m2": -2.18, "asymmetry": 0.57, "Vzz_axis": "along c (towards a neighbouring Pd)"}}, "mean_isomer_shift_mm_per_s": 1.93}, "ground_state": {"method": "r²SCAN", "program": "dft", "energy_above_hull_meV_per_atom": 21, "magnetic_order": "none"}, "notes_on_the_results": {"notes": ["By Löwdin's projections, Sn1's valence shell holds 1.45 s and 2.81 p electrons, of which the p orbital along the axis of Vzz holds 0.97 electrons, and the two across it 0.92 each on average; Sn2's valence shell holds 1.39 s and 2.75 p electrons, of which the p orbital along the axis of Vzz holds 0.94 electrons, and the two across it 0.91 each on average. These counts move charge from anions to cations, so they compare only between sites with like neighbours, and to about 0.03 electron. In our tests an imbalance of under 0.2 electron followed the gradient poorly. In a few test crystals an s electron was worth about +3.6 mm/s of shift, and a p electron −0.4."]}, "run_times": {"this_property": ["r²SCAN single point with electric field gradients, 2 runs (10 atoms): 20 s (768 k-points) and 36 s (1,620 k-points) on 16 vCPUs (AMD EPYC).", "r²SCAN single point (10 atoms, 384 k-points): 58 s on 4 vCPUs (AMD EPYC).", "Together these used 19 vCPU-minutes."]}}